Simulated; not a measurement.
{"formula": "Na2Zn3Cl8", "space_group": "R-3m", "property": "relaxed structure and formation energy", "method": {"name": "r²SCAN", "program": "dft", "known_error": "On oxides and halides in our tests, it missed measured formation enthalpies by 0.07 eV per atom and volumes by 1% on average. Its competing phases and elements may have used any of our builds. Put on one zero, their energies agreed within 0.13 meV per atom in nine of ten, but about one magnetic run in fifty ended in another state."}, "notes": ["A learned potential took the relaxation's first steps, and DFT finished it. No distortion of lower symmetry was looked for, except any that an order of spins or orbitals brings, so the crystal may be unstable against one.", "The hull is built from a list of measured and predicted phases of these elements, in the same method. Most of those were relaxed by a learned potential and then loosely by DFT, which in a few left the potential's cell as it was.", "A label such as Cl1 counts that element's sites, in the structure's order.", "The formation energy is relative to bcc Na, hcp Zn and Cl₂ molecules.", "Our list of phases has no other structure of this formula, so none was compared.", "The gap of a halide in r²SCAN is typically 25 to 35% too narrow, by our tests."], "values": {"formation_energy_eV_per_atom": -1.568, "energy_above_hull_meV_per_atom": 44, "cohesive_energy_eV_per_atom": 2.87, "band_gap_eV": 4.69, "gap_is_direct": false, "least_direct_gap_eV": 4.71, "density_g_per_cm3": 2.98, "volume_Å3_per_atom": 22.55, "magnetic_order": "none", "dimensions_of_bonding": 3, "is_polar": false, "nearest_neighbours_Å": {"Zn–Cl": 2.46, "Na–Cl": 2.78}, "neighbours": {"Na": "6 Cl (3 at 2.78 and 3 at 2.82 Å) [NaCl₆ trigonal prism]", "Zn": "6 Cl (4 at 2.46 and 2 at 2.49 Å) [ZnCl₆ octahedron, angles 86 to 94°]", "Cl1": "3 Zn at 2.49 Å", "Cl2": "2 Zn at 2.46 Å (95° apart) and 2 Na at 2.78 and 2.82 Å"}, "shortest_distances_of_other_pairs_Å": {"Zn–Zn": 3.61, "Na–Zn": 3.97}, "lowest_mixture_of_other_formulas": [{"formula": "Na2ZnCl4", "space_group": "Pnma", "share_of_atoms": 0.538, "formation_energy_eV_per_atom": -1.811, "structure_is_from": "the Materials Project"}, {"formula": "ZnCl2", "space_group": "I-42d", "share_of_atoms": 0.462, "formation_energy_eV_per_atom": -1.381, "structure_is_from": "the Materials Project"}], "energy_above_that_mixture_meV_per_atom": 44}, "structure": {"cell": {"a": 7.226, "c": 19.447}, "sites": [["Na", "6c", 0, 0, 0.3406], ["Zn", "9d", 0.5, 0, 0.5], ["Cl", "6c", 0, 0, 0.0964], ["Cl", "18h", 0.1588, 0.8412, 0.2374]], "relaxed_in": "r²SCAN", "before_relaxation": {"source": "a calculated one from the Open Quantum Materials Database", "space_group": "R-3m", "cell": {"a": 7.289, "c": 19.457}, "sites": [["Na", "6c", 0, 0, 0.341], ["Zn", "9d", 0.5, 0, 0.5], ["Cl", "6c", 0, 0, 0.0956], ["Cl", "18h", 0.1581, 0.8419, 0.2379]]}}, "notes_on_the_results": {"notes": ["Through its 6 Cl, Na shares edges with 3 Na and 3 Zn, and corners with 6 Zn. Through its 6 Cl, Zn shares edges with 2 Na and 4 Zn, and corners with 4 Na.", "No moments survive from a start with parallel spins.", "The band gap is indirect, from a point near k = (0.22, 0, 0.56) to Γ. At their nearest, the two edges' k-points lie 0.29 Å⁻¹ apart. The least direct gap lies at Γ. Here k is in the reciprocal axes of the conventional cell."]}, "run_times": {"relaxation_and_ground_state": ["The learned potential PET-MAD, first guess at the structure, which DFT may not use (13 atoms): 10 s on 4 vCPUs (AMD EPYC).", "r²SCAN single point, 2 runs (13 atoms): 14 s (5×5×5 k-mesh) and 26 s (50 k-points, spin-polarised) on 4 vCPUs (Intel Xeon).", "r²SCAN relaxation (13 atoms, 50 k-points, 4 steps): 16 s on 4 vCPUs (Intel Xeon).", "r²SCAN single point with band energies, 2 runs (13 atoms, 50 k-points): 13 s (bands at 14 k-points) and 17 s (bands at 33 k-points) on 4 vCPUs (Intel Xeon).", "Together these used 6.4 vCPU-minutes."]}}